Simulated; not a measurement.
{"material": "amorphous SiO₂/largely crystalline HfO₂ with an oxide layer of 50% Ti and 50% U", "family": "dipole layers between amorphous silica and largely crystalline hafnia", "design": {"dopant": "U", "codopant": "Ti", "share": 50}, "added_cations_1e14_per_cm2": {"Ti": 3.63, "U": 3.63}, "method": "Learned potentials made this structure. NEP89 quenched the two films, and PET-MAD relaxed them, and then, with every mass set to 25 u, melted the middle of the stack at 5000 K, held it at 3200 K for 4.5 ps, cooled it to 1400 K in 9 ps and then to 100 K, and relaxed it. r²SCAN at 500 eV (PAW, Γ point, dipole correction) then relaxed it for up to 12 steps, towards 0.12 eV/Å. Atoms tagged 0 stayed where the potentials put them, and those tagged 2 moved as one body. The undoped stacks' and crystalline oxides' values were calculated beforehand in the DFT code, with the same PAW files. A threshold shift is the vacuum step of a blank, which is the same stack with a layer of HfO₂, less this stack's.", "check_against_measurements": "This method missed its check: for six elements, differences between mean shifts were 0.32 V off, where 0.25 was allowed and predicting no change gives 0.44. That supports a large change's direction, and not its size. The other quantities are unchecked. Measured with Ti alone, in other stacks: about +0.25 V for 1 nm of its oxide (Maeng et al., Applied Physics Letters 96, 082905, 2010). No measured shift was compared for U.", "limits": "There is no silicon channel, gate metal or fixed charge, and the layer was put at the interface by hand. The potentials have no explicit long-range electrostatics. PET-MAD's energies favour large dipoles more than r²SCAN's do, so it probably exaggerates differences between layers. The slab's free faces can set its gap. The melt's height is fixed by an assumed volume for each oxide, which the added thickness mostly repeats.", "note": "This is one small glass. Its step scatters from glass to glass by 0.6 to 1.2 V, depending on the layer, so only the mean of many is a prediction. A state's shares are as the DFT code divides it among the atoms, and another division would give other shares.", "zero_of_the_shifts": "The blank only adds HfO₂ to HfO₂, which should shift nothing, yet its vacuum step lies 0.26 ± 0.05 V from that of the stack with no layer, for an unknown cause. So the zero of these shifts is unsure by about that much, and those from the blank were mostly more negative than the measured ones. This layer's mean shift is negative from the blank and positive from the stack with no layer, so the calculation doesn't show which way it moves a threshold.", "threshold_shift_of_all_cells_V": {"mean": -0.193, "standard_error": 0.068, "cells": 116, "mean_from_the_stack_with_no_layer": 0.072}, "r2SCAN": {"vacuum_step_hafnia_less_silica_eV": -1.442, "slab_gap_eV": 1.925, "highest_filled_state_shares": {"O": 0.78, "Si": 0.01, "Hf": 0.01, "Ti": 0.01, "U": 0.2}, "lowest_empty_state_shares": {"O": 0.09, "Si": 0.0, "Hf": 0.0, "Ti": 0.01, "U": 0.9}, "threshold_shift_V": -0.077, "largest_force_left_eV_per_angstrom": 0.162, "dopants": {"Ti": {"effective_coordination_number": 5.11, "oxygen_bond_angstrom": 1.961, "share_of_its_oxygens_on_Si": 0.11, "share_of_its_oxygens_on_Hf": 0.67}, "U": {"effective_coordination_number": 3.47, "oxygen_bond_angstrom": 1.931, "share_of_its_oxygens_on_Si": 0.27, "share_of_its_oxygens_on_Hf": 0.33}}, "Si_O_Si_bridges": 43, "oxygens_on_one_Si": 10, "O_O_bonds": 0}, "structure_from_the_learned_potentials": {"cell_angstrom": [10.5, 10.5, 30.0], "elements": "O Si O Si O O O Si O O Si Si O O Si Si O Si O Si O O O O O O Si O O Si Si O Si O O O O O O O O O Si O Si Si Si Si O O O O O O O O Si Si O O O O Si Si O O Si O O O O Si O O Hf O Hf O O O O O O O Hf Hf O Hf O O O O O O O O O O O Hf O Hf O O O Hf Hf O Hf O Hf O O O O Hf O O O O O Hf Hf Hf O Hf O Hf O O O O O Hf Hf O Hf Hf Hf O Hf O Hf O Ti O O O Ti O U U O O O O O O O O O O O Ti O O U O O U Ti O", "tags": "1001101011100111000101100011100111001000000110010111100010001011001111101211211111111112221221112222222121112221222121212221111122212112222111221111111111111111111111111111", "positions_angstrom": [[6.798, 7.731, 19.102], [8.084, 5.656, 6.739], [2.458, 1.23, 7.936], [1.262, 2.094, 11.228], [4.198, 6.416, 10.141], [4.621, 7.228, 5.644], [2.134, 2.836, 10.057], [8.967, 0.831, 7.324], [0.876, 8.566, 14.37], [6.669, 8.823, 10.946], [7.0, 3.113, 13.688], [7.81, 8.662, 6.941], [7.625, 8.585, 8.574], [8.353, 6.956, 10.575], [3.519, 7.442, 11.259], [5.416, 9.714, 10.472], [8.011, 5.58, 8.368], [2.859, 3.557, 5.906], [8.404, 7.239, 6.412], [8.994, 1.068, 17.001], [5.014, 1.647, 7.382], [8.129, 3.915, 12.848], [10.377, 2.782, 11.638], [6.356, 9.006, 6.309], [0.539, 3.223, 8.104], [4.599, 8.04, 8.108], [6.288, 1.957, 11.22], [9.015, 4.462, 10.402], [3.453, 7.602, 19.099], [5.016, 5.669, 6.058], [3.93, 6.607, 8.534], [7.451, 1.597, 14.099], [1.252, 7.389, 9.383], [3.657, 9.249, 15.288], [9.648, 1.973, 6.375], [4.716, 5.544, 7.636], [0.9, 0.576, 10.768], [10.43, 6.488, 9.092], [6.643, 5.344, 5.974], [5.637, 10.237, 8.898], [2.336, 6.854, 8.292], [2.965, 3.714, 7.518], [6.07, 1.26, 8.529], [7.908, 2.058, 11.14], [5.031, 3.984, 15.835], [10.417, 3.417, 6.585], [4.815, 8.59, 6.578], [8.016, 8.465, 10.149], [9.85, 0.458, 8.618], [4.052, 8.935, 10.793], [3.958, 3.413, 14.699], [2.239, 2.309, 12.478], [1.914, 7.288, 10.882], [3.967, 4.629, 5.311], [7.546, 1.38, 7.882], [0.984, 8.976, 9.183], [6.687, 0.542, 15.117], [3.644, 0.997, 6.793], [3.87, 9.921, 6.363], [9.304, 4.615, 6.354], [5.783, 2.821, 12.532], [1.226, 3.705, 5.603], [9.005, 5.848, 9.613], [8.886, 3.326, 11.522], [8.76, 9.914, 6.536], [3.258, 1.998, 5.547], [0.017, 10.117, 9.806], [3.354, 0.016, 13.138], [5.834, 2.346, 9.718], [8.485, 7.754, 17.289], [9.263, 9.414, 10.572], [2.073, 2.758, 8.47], [9.113, 2.707, 17.076], [3.255, 9.05, 22.867], [1.256, 10.14, 15.514], [8.492, 7.614, 20.995], [1.503, 7.935, 23.152], [9.968, 2.951, 14.254], [1.497, 2.378, 21.023], [3.417, 10.116, 19.012], [10.459, 5.283, 18.789], [10.225, 7.955, 19.136], [5.085, 2.403, 20.861], [5.031, 7.8, 17.216], [3.226, 1.032, 20.511], [3.292, 6.238, 20.631], [5.012, 10.425, 20.926], [10.254, 0.022, 24.255], [8.502, 4.12, 24.681], [5.001, 4.119, 24.689], [1.548, 7.651, 20.963], [8.505, 1.314, 24.63], [1.505, 9.374, 24.679], [5.039, 7.669, 21.029], [1.998, 1.488, 15.195], [1.539, 5.134, 20.795], [10.252, 9.05, 22.866], [8.502, 9.372, 24.681], [5.002, 6.562, 24.631], [3.254, 5.27, 24.257], [10.25, 1.272, 22.67], [3.255, 0.019, 24.258], [1.5, 6.564, 24.624], [8.463, 2.331, 21.127], [1.499, 1.315, 24.628], [10.129, 1.191, 20.542], [10.26, 6.424, 20.555], [8.436, 5.122, 20.296], [6.753, 0.02, 24.257], [3.256, 3.8, 22.866], [8.501, 2.684, 23.155], [7.035, 2.866, 19.115], [6.749, 3.801, 22.868], [3.255, 1.273, 22.675], [5.004, 9.371, 24.684], [1.527, 3.73, 19.357], [6.748, 6.524, 22.675], [0.124, 6.268, 12.858], [6.75, 9.051, 22.865], [3.21, 2.544, 19.17], [10.253, 6.522, 22.671], [8.502, 7.935, 23.155], [6.752, 5.269, 24.259], [1.712, 8.832, 19.059], [4.977, 5.08, 20.801], [8.42, 9.05, 19.259], [7.518, 0.59, 16.508], [5.074, 9.056, 19.456], [1.506, 4.122, 24.681], [3.254, 6.523, 22.674], [5.006, 1.314, 24.633], [6.134, 5.458, 18.637], [8.504, 6.561, 24.625], [5.024, 3.687, 19.122], [6.711, 6.239, 20.548], [10.254, 3.798, 22.866], [5.003, 7.933, 23.156], [1.505, 2.684, 23.154], [10.254, 5.27, 24.254], [1.27, 10.436, 20.289], [6.81, 1.188, 20.557], [5.553, 0.53, 11.457], [5.002, 2.683, 23.158], [6.752, 1.275, 22.673], [6.909, 6.668, 17.348], [2.805, 6.879, 15.483], [10.076, 0.653, 15.861], [1.336, 9.598, 17.314], [8.59, 3.867, 18.783], [5.182, 1.149, 15.201], [0.498, 3.316, 15.625], [1.403, 6.576, 14.093], [8.334, 5.294, 17.475], [9.336, 0.329, 18.435], [3.686, 7.193, 12.845], [1.483, 3.591, 17.192], [5.105, 3.156, 17.191], [6.418, 3.96, 14.927], [6.464, 9.51, 14.643], [3.272, 5.076, 18.759], [6.542, 6.912, 15.362], [10.172, 2.854, 19.326], [1.569, 6.966, 17.672], [3.317, 6.502, 17.43], [1.688, 4.561, 14.373], [10.451, 5.804, 15.824], [4.977, 7.988, 15.025], [4.584, 5.474, 16.262], [6.686, 10.254, 19.037], [3.679, 1.655, 13.821], [10.005, 6.494, 17.385], [8.58, 10.324, 20.807]]}, "structure_after_r2SCAN": {"cell_angstrom": [10.5, 10.5, 30.0], "elements": "O Si O Si O O O Si O O Si Si O O Si Si O Si O Si O O O O O O Si O O Si Si O Si O O O O O O O O O Si O Si Si Si Si O O O O O O O O Si Si O O O O Si Si O O Si O O O O Si O O Hf O Hf O O O O O O O Hf Hf O Hf O O O O O O O O O O O Hf O Hf O O O Hf Hf O Hf O Hf O O O O Hf O O O O O Hf Hf Hf O Hf O Hf O O O O O Hf Hf O Hf Hf Hf O Hf O Hf O Ti O O O Ti O U U O O O O O O O O O O O Ti O O U O O U Ti O", "tags": "1001101011100111000101100011100111001000000110010111100010001011001111101211211111111112221221112222222121112221222121212221111122212112222111221111111111111111111111111111", "positions_angstrom": [[6.961, 7.134, 19.038], [8.084, 5.656, 6.739], [2.458, 1.23, 7.936], [1.373, 2.024, 11.211], [4.214, 6.397, 10.128], [4.621, 7.228, 5.644], [2.209, 2.815, 10.052], [8.967, 0.831, 7.324], [1.171, 8.107, 14.406], [6.675, 8.803, 10.93], [7.27, 2.806, 13.671], [7.81, 8.662, 6.941], [7.625, 8.585, 8.574], [8.358, 6.938, 10.577], [3.527, 7.402, 11.249], [5.421, 9.693, 10.467], [8.011, 5.58, 8.368], [2.859, 3.557, 5.906], [8.404, 7.239, 6.412], [9.23, 0.533, 16.85], [5.014, 1.647, 7.382], [8.363, 3.719, 12.907], [10.529, 2.797, 11.584], [6.356, 9.006, 6.309], [0.539, 3.223, 8.104], [4.599, 8.04, 8.108], [6.4, 1.908, 11.201], [9.04, 4.451, 10.41], [3.637, 7.05, 19.012], [5.016, 5.669, 6.058], [3.93, 6.607, 8.534], [7.676, 1.235, 13.888], [1.255, 7.389, 9.382], [3.829, 8.926, 15.373], [9.648, 1.973, 6.375], [4.716, 5.544, 7.636], [0.926, 0.535, 10.756], [10.43, 6.488, 9.092], [6.643, 5.344, 5.974], [5.637, 10.237, 8.898], [2.336, 6.854, 8.292], [2.965, 3.714, 7.518], [6.07, 1.26, 8.529], [8.022, 2.012, 11.059], [5.385, 3.521, 15.878], [10.417, 3.417, 6.585], [4.815, 8.59, 6.578], [8.025, 8.447, 10.142], [9.85, 0.458, 8.618], [4.067, 8.911, 10.825], [4.244, 3.204, 14.729], [2.412, 2.074, 12.433], [1.927, 7.284, 10.87], [3.967, 4.629, 5.311], [7.546, 1.38, 7.882], [0.984, 8.976, 9.183], [6.907, 0.174, 14.888], [3.644, 0.997, 6.793], [3.87, 9.921, 6.363], [9.304, 4.615, 6.354], [5.988, 2.723, 12.566], [1.226, 3.705, 5.603], [9.013, 5.835, 9.612], [9.017, 3.267, 11.483], [8.76, 9.914, 6.536], [3.258, 1.998, 5.547], [0.013, 10.106, 9.797], [3.423, -0.228, 13.267], [5.867, 2.333, 9.737], [8.541, 7.175, 17.15], [9.267, 9.4, 10.572], [2.073, 2.758, 8.47], [9.265, 2.174, 16.991], [3.433, 8.427, 22.784], [1.666, 9.725, 15.441], [8.679, 7.02, 20.9], [1.68, 7.313, 23.07], [10.191, 2.419, 14.155], [1.668, 1.777, 20.938], [3.584, 9.545, 18.951], [10.623, 4.735, 18.702], [10.386, 7.361, 18.971], [5.249, 1.797, 20.793], [5.279, 7.387, 17.15], [3.398, 0.45, 20.434], [3.474, 5.653, 20.546], [5.208, 9.836, 20.836], [10.431, -0.6, 24.173], [8.68, 3.497, 24.599], [5.178, 3.497, 24.606], [1.712, 7.065, 20.848], [8.682, 0.691, 24.548], [1.683, 8.751, 24.596], [5.206, 7.074, 20.944], [2.296, 1.186, 15.22], [1.716, 4.546, 20.71], [10.43, 8.427, 22.783], [8.679, 8.749, 24.599], [5.18, 5.94, 24.549], [3.432, 4.647, 24.175], [10.428, 0.65, 22.588], [3.433, -0.604, 24.175], [1.678, 5.941, 24.542], [8.64, 1.728, 21.044], [1.676, 0.693, 24.545], [10.305, 0.607, 20.467], [10.438, 5.85, 20.454], [8.612, 4.524, 20.234], [6.931, -0.602, 24.175], [3.433, 3.177, 22.784], [8.679, 2.062, 23.073], [7.205, 2.28, 19.059], [6.927, 3.178, 22.785], [3.432, 0.65, 22.593], [5.181, 8.748, 24.602], [1.683, 3.158, 19.269], [6.925, 5.901, 22.593], [0.383, 5.89, 12.868], [6.928, 8.429, 22.783], [3.375, 1.972, 19.102], [10.43, 5.899, 22.588], [8.679, 7.313, 23.072], [6.929, 4.646, 24.177], [1.876, 8.276, 18.947], [5.136, 4.483, 20.757], [8.586, 8.473, 19.09], [7.797, 0.06, 16.236], [5.254, 8.479, 19.366], [1.683, 3.499, 24.598], [3.432, 5.9, 22.591], [5.184, 0.691, 24.551], [6.311, 4.866, 18.65], [8.682, 5.938, 24.543], [5.175, 3.096, 19.097], [6.905, 5.658, 20.501], [10.432, 3.175, 22.784], [5.18, 7.31, 23.074], [1.682, 2.061, 23.071], [10.432, 4.647, 24.172], [1.425, 9.844, 20.191], [6.993, 0.579, 20.469], [5.59, 0.511, 11.461], [5.18, 2.06, 23.075], [6.929, 0.652, 22.591], [6.868, 6.076, 17.307], [3.279, 6.325, 15.409], [10.438, 0.255, 15.792], [1.56, 9.107, 17.216], [8.75, 3.284, 18.724], [5.435, 0.866, 15.046], [0.636, 2.821, 15.573], [1.644, 6.123, 14.119], [8.453, 4.733, 17.432], [9.492, -0.267, 18.259], [3.742, 7.042, 12.808], [1.622, 3.095, 17.135], [5.289, 2.6, 17.163], [6.796, 3.482, 15.042], [6.55, 9.188, 14.367], [3.458, 4.516, 18.679], [6.623, 6.6, 15.071], [10.343, 2.266, 19.243], [1.807, 6.407, 17.501], [3.513, 5.982, 17.375], [1.847, 4.111, 14.327], [10.58, 5.273, 15.745], [5.133, 7.675, 14.934], [5.189, 5.034, 16.429], [6.857, 9.677, 18.915], [3.866, 1.454, 13.789], [9.998, 5.916, 17.295], [8.764, 9.73, 20.658]]}, "run_times": ["melt and quench of 2 cells with the learned potential PET-MAD, 64 runs (172 atoms): 2,239 to 7,518 s each on 4 vCPUs (AMD EPYC, Intel Xeon).", "r²SCAN relaxation, 127 runs (172 atoms): 419 to 7,161 s each on 16 vCPUs (AMD EPYC, Intel Xeon).", "HSE06 single point, 3 runs (172 atoms): 728 to 854 s each on 16 vCPUs (AMD EPYC)."]}